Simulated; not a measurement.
{"formula": "CaNiAl9", "space_group": "P6_3/mmc", "property": "electron–phonon coupling and superconductivity", "method": {"name": "Harmonic phonons and their coupling to the electrons by linear response in r²SCAN, without spin–orbit coupling, and then the isotropic Eliashberg equations, with an assumed μ* of 0.13, the conventional value (arXiv:cond-mat/9604124), which we take at the phonons' root mean square energy", "program": "dft", "known_error": "In our tests on 39 superconductors it gave 0.3 to 5.5 times the measured transition temperature, and typically 1.3 times, on 20 its λ was typically 1.5 times the value inferred from experiment, and a few metals that hardly superconduct, or don't, got transitions of up to 12 K."}, "notes": ["The mesh of phonons stands for a supercell 15 Å wide. The electrons' smearing of 0.4 eV, with which the phonons were calculated, can hide a weak charge-density wave. For the sums over the Fermi surface, the phonons and their coupling were interpolated onto a much denser mesh.", "The anisotropic transition temperature is from equations that let the gap vary over the Fermi surface, and follow the density of states away from the Fermi level.", "A transition temperature of zero means that none was found down to 0.1 K."], "structure": {"cell": {"a": 7.516, "c": 7.907}, "sites": [["Ca", "2b", 0, 0, 0.25], ["Ni", "2c", "1/3", "2/3", 0.25], ["Al", "6h", 0.5229, 0.0458, 0.25], ["Al", "12k", 0.2088, 0.4176, 0.0163]], "relaxed_in": "r²SCAN", "starting_structure": "a calculated one from the Materials Project"}, "values": {"electron_phonon_coupling_lambda": 0.34, "lambda_by_the_element_that_moves": {"Ca": 0.07, "Ni": 0.03, "Al": 0.24}, "three_lowest_branches_share_of_lambda_percent": 18, "most_strongly_coupled_share_of_the_zone_that_gives_half_of_lambda_percent": 47, "superconducting_temperature_K": 0.0, "superconducting_temperature_at_other_mu_star_K": {"0.10": 0.29, "0.16": 0}, "superconducting_temperature_anisotropic_K": 0.1, "sommerfeld_coefficient_with_phonon_enhancement_mJ_per_K2_per_mol_of_formula_units": 9.8, "states_of_both_spins_at_fermi_level_per_eV_per_atom": 0.28, "plasma_energy_eV": 4.7, "root_mean_square_fermi_speed_1e6_m_per_s": 0.73, "coupling_weighted_logarithmic_mean_phonon_energy_meV": 19, "coupling_weighted_root_mean_square_phonon_energy_meV": 26, "lambda_times_mean_square_phonon_energy_meV2": 230, "phonon_energy_below_which_half_of_lambda_lies_meV": 21, "highest_phonon_energy_meV": 45}, "ground_state": {"method": "r²SCAN", "program": "dft", "energy_above_hull_meV_per_atom": 2, "magnetic_order": "none"}, "notes_on_the_results": {"notes": ["With an eighth of the points on the mesh for the Fermi surface, λ comes out 7% lower. That is usually mostly the coarser mesh's own error, and no error bar. The full mesh's density of states is within 3% of the converged one. The phonons' own mesh wasn't refined."]}, "run_times": {"this_property": ["r²SCAN single point (22 atoms, 3×3×3 k-mesh): 6 s on 4 vCPUs (AMD EPYC).", "r²SCAN single point (22 atoms, 7×7×7 k-mesh): 10 s on 16 vCPUs (AMD EPYC).", "r²SCAN relaxation (22 atoms, 5×5×5 k-mesh, 2 steps): 8 s on 16 vCPUs (AMD EPYC).", "r²SCAN DFPT electron–phonon coupling with its ground state, Boltzmann resistivity and Eliashberg equations (22 atoms, 4×4×4 k-mesh, 2×2×2 q-mesh, 12×12×12 fine k- and q-mesh): 3.9 h on 60 vCPUs (AMD EPYC).", "Together these used 232 vCPU-hours."]}}